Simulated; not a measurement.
{"series": "A molecule breaks one of a surface atom's bonds (the proton's relay: none; the surface: Si(110), with one F on each top Si atom; the site: 1; the bond: to F; the atom's end groups: F; the atom's bonds to the solid: 3)", "what_changes": "the etchant", "about": "These values are gathered from the members' own records, and the series may have further members that aren't given here. A pair of members is compared in the methods that have both. The methods disagree on it if two put it in opposite orders, each by more than any stated margin, and it's otherwise too close to tell if one is within that margin. Signs are counted likewise. A percentage is null where the mean size is within the margin. Agreement between methods doesn't show that they're right.", "quantities": [{"quantity": "the barrier from the lowest earlier minimum on the surface to the saddle, in eV", "methods_and_checks": [{"for": ["H₂O", "MeOH"], "about": "Plane-wave PAW DFT on slabs in VASP 6.6.1, with no zero-point terms. A learned potential proposed the structures, r²SCAN+rVV10 converged them, and any other method is a single point on those. Where 17 saddles from the same search were set against experiments, mostly for small molecules on silicon and metals, r²SCAN+rVV10's energy from the gas was off by 0.38 eV on average (70% of their mean size), and too low in 16. Against seven measured activation energies of eliminations from silanes, halodisilanes and germanes in the gas, r²SCAN+rVV10 with zero-point terms was off by 0.18 eV on average (8%), and missed our mark on the changes between like reactions (0.28 eV off, or about 100% of their mean size). On those molecules ωB97M-V (7%) and CCSD(T) (5%) met our marks. The highest step of one atom's removal didn't predict the measured activation energies of eight whole etches of Si and SiO₂, and missed our mark. Three of those, all by halogens or their atoms, had a stage for which no path to a stable product was found, and the other five were off by 0.8 eV on average (about 80%). These checks, and any counts of repeated searches, are from calculations in our DFT code, another code. The quickest 26 of 28 steps that were searched afresh in both codes had the same sort of outcome, though in one a search found only a part of the path. Their r²SCAN+rVV10 barriers and other energies differed by a mean 0.018 eV (under 2%), and by at most 0.05 eV but for two reaction energies (0.13 and 0.28 eV), whose searches probably found different products. The other 2 weren't compared. RPBE has no dispersion term, so can put a state that dispersion binds, as it does a large adsorbed molecule, far too high. The methods' agreement is therefore also counted without it. A value “on a cluster” is a hybrid's on the slab, corrected to the named method on a cluster that is cut from it, and so isn't independent of that hybrid's."}, {"for": ["NH₃"], "about": "Plane-wave PAW DFT on slabs in VASP 6.6.1, with no zero-point terms. A learned potential proposed the structures, r²SCAN+rVV10 converged them, and any other method is a single point on those. Where 17 saddles from the same search were set against experiments, mostly for small molecules on silicon and metals, r²SCAN+rVV10's energy from the gas was off by 0.38 eV on average (70% of their mean size), and too low in 16. Against seven measured activation energies of eliminations from silanes, halodisilanes and germanes in the gas, r²SCAN+rVV10 with zero-point terms was off by 0.18 eV on average (8%), and missed our mark on the changes between like reactions (0.28 eV off, or about 100% of their mean size). On those molecules ωB97M-V (7%) and CCSD(T) (5%) met our marks. The highest step of one atom's removal didn't predict the measured activation energies of eight whole etches of Si and SiO₂, and missed our mark. Three of those, all by halogens or their atoms, had a stage for which no path to a stable product was found, and the other five were off by 0.8 eV on average (about 80%). These checks, and any counts of repeated searches, are from calculations in our DFT code, another code. The quickest 26 of 28 steps that were searched afresh in both codes had the same sort of outcome, though in one a search found only a part of the path. Their r²SCAN+rVV10 barriers and other energies differed by a mean 0.018 eV (under 2%), and by at most 0.05 eV but for two reaction energies (0.13 and 0.28 eV), whose searches probably found different products. The other 2 weren't compared. RPBE has no dispersion term, so can put a state that dispersion binds, as it does a large adsorbed molecule, far too high. The methods' agreement is therefore also counted without it."}], "members": [{"member": "H₂O", "note": "Its own record lists a doubt.", "r²SCAN+rVV10": 1.16, "CCSD(T) on a cluster": 1.33, "HSE06-D3(BJ)": 1.18, "rev-vdW-DF2": 1.03, "RPBE": 1.39, "ωB97M-V on a cluster": 1.21}, {"member": "MeOH", "r²SCAN+rVV10": 1.19, "CCSD(T) on a cluster": 1.32, "HSE06-D3(BJ)": 1.21, "rev-vdW-DF2": 1.04, "RPBE": 1.3, "ωB97M-V on a cluster": 1.23}, {"member": "NH₃", "r²SCAN+rVV10": 1.0, "HSE06-D3(BJ)": 1.0, "rev-vdW-DF2": 0.84, "RPBE": 1.03}], "agreement": {"margin": 0.03, "all methods but CCSD(T) on a cluster and RPBE and ωB97M-V on a cluster": {"on_each_member's_sign": {"agree": 3, "disagree": 0}, "on_each_pair's_order": {"agree": 2, "disagree": 0, "too_close_to_tell": 1}}, "all methods": {"on_each_member's_sign": {"agree": 3, "disagree": 0}, "on_each_pair's_order": {"agree": 2, "disagree": 0, "too_close_to_tell": 1}}, "HSE06-D3(BJ) against r²SCAN+rVV10": {"on_each_member's_sign": {"agree": 3, "disagree": 0}, "on_each_pair's_order": {"agree": 2, "disagree": 0, "too_close_to_tell": 1}, "mean_difference": 0.0133, "mean_absolute_difference_as_percent_of_the_mean_size": 1.2, "mean_absolute_difference_in_changes_between_members_as_percent_of_their_mean_size": 10.5}, "rev-vdW-DF2 against r²SCAN+rVV10": {"on_each_member's_sign": {"agree": 3, "disagree": 0}, "on_each_pair's_order": {"agree": 2, "disagree": 0, "too_close_to_tell": 1}, "mean_difference": -0.147, "mean_absolute_difference_as_percent_of_the_mean_size": 13.1, "mean_absolute_difference_in_changes_between_members_as_percent_of_their_mean_size": 15.8}, "RPBE against r²SCAN+rVV10": {"on_each_member's_sign": {"agree": 3, "disagree": 0}, "on_each_pair's_order": {"agree": 2, "disagree": 0, "too_close_to_tell": 1}, "mean_difference": 0.123, "mean_absolute_difference_as_percent_of_the_mean_size": 11.0, "mean_absolute_difference_in_changes_between_members_as_percent_of_their_mean_size": 105.3}, "CCSD(T) on a cluster against r²SCAN+rVV10": {"on_each_member's_sign": {"agree": 2, "disagree": 0}, "on_each_pair's_order": {"agree": 0, "disagree": 0, "too_close_to_tell": 1}, "mean_difference": 0.15, "mean_absolute_difference_as_percent_of_the_mean_size": 12.8, "mean_absolute_difference_in_changes_between_members_as_percent_of_their_mean_size": 133.3}, "ωB97M-V on a cluster against r²SCAN+rVV10": {"on_each_member's_sign": {"agree": 2, "disagree": 0}, "on_each_pair's_order": {"agree": 0, "disagree": 0, "too_close_to_tell": 1}, "mean_difference": 0.045, "mean_absolute_difference_as_percent_of_the_mean_size": 3.8, "mean_absolute_difference_in_changes_between_members_as_percent_of_their_mean_size": 33.3}}}, {"quantity": "the largest rise on the whole way from the reactants to the products, any desorption included, in eV", "methods_and_checks": [{"for": ["H₂O", "MeOH"], "about": "Plane-wave PAW DFT on slabs in VASP 6.6.1, with no zero-point terms. A learned potential proposed the structures, r²SCAN+rVV10 converged them, and any other method is a single point on those. Where 17 saddles from the same search were set against experiments, mostly for small molecules on silicon and metals, r²SCAN+rVV10's energy from the gas was off by 0.38 eV on average (70% of their mean size), and too low in 16. Against seven measured activation energies of eliminations from silanes, halodisilanes and germanes in the gas, r²SCAN+rVV10 with zero-point terms was off by 0.18 eV on average (8%), and missed our mark on the changes between like reactions (0.28 eV off, or about 100% of their mean size). On those molecules ωB97M-V (7%) and CCSD(T) (5%) met our marks. The highest step of one atom's removal didn't predict the measured activation energies of eight whole etches of Si and SiO₂, and missed our mark. Three of those, all by halogens or their atoms, had a stage for which no path to a stable product was found, and the other five were off by 0.8 eV on average (about 80%). These checks, and any counts of repeated searches, are from calculations in our DFT code, another code. The quickest 26 of 28 steps that were searched afresh in both codes had the same sort of outcome, though in one a search found only a part of the path. Their r²SCAN+rVV10 barriers and other energies differed by a mean 0.018 eV (under 2%), and by at most 0.05 eV but for two reaction energies (0.13 and 0.28 eV), whose searches probably found different products. The other 2 weren't compared. RPBE has no dispersion term, so can put a state that dispersion binds, as it does a large adsorbed molecule, far too high. The methods' agreement is therefore also counted without it. A value “on a cluster” is a hybrid's on the slab, corrected to the named method on a cluster that is cut from it, and so isn't independent of that hybrid's."}, {"for": ["NH₃"], "about": "Plane-wave PAW DFT on slabs in VASP 6.6.1, with no zero-point terms. A learned potential proposed the structures, r²SCAN+rVV10 converged them, and any other method is a single point on those. Where 17 saddles from the same search were set against experiments, mostly for small molecules on silicon and metals, r²SCAN+rVV10's energy from the gas was off by 0.38 eV on average (70% of their mean size), and too low in 16. Against seven measured activation energies of eliminations from silanes, halodisilanes and germanes in the gas, r²SCAN+rVV10 with zero-point terms was off by 0.18 eV on average (8%), and missed our mark on the changes between like reactions (0.28 eV off, or about 100% of their mean size). On those molecules ωB97M-V (7%) and CCSD(T) (5%) met our marks. The highest step of one atom's removal didn't predict the measured activation energies of eight whole etches of Si and SiO₂, and missed our mark. Three of those, all by halogens or their atoms, had a stage for which no path to a stable product was found, and the other five were off by 0.8 eV on average (about 80%). These checks, and any counts of repeated searches, are from calculations in our DFT code, another code. The quickest 26 of 28 steps that were searched afresh in both codes had the same sort of outcome, though in one a search found only a part of the path. Their r²SCAN+rVV10 barriers and other energies differed by a mean 0.018 eV (under 2%), and by at most 0.05 eV but for two reaction energies (0.13 and 0.28 eV), whose searches probably found different products. The other 2 weren't compared. RPBE has no dispersion term, so can put a state that dispersion binds, as it does a large adsorbed molecule, far too high. The methods' agreement is therefore also counted without it."}], "members": [{"member": "H₂O", "note": "Its own record lists a doubt.", "r²SCAN+rVV10": 1.16, "CCSD(T) on a cluster": 1.33, "HSE06-D3(BJ)": 1.18, "rev-vdW-DF2": 1.03, "RPBE": 1.39, "ωB97M-V on a cluster": 1.21}, {"member": "MeOH", "r²SCAN+rVV10": 1.19, "CCSD(T) on a cluster": 1.32, "HSE06-D3(BJ)": 1.21, "rev-vdW-DF2": 1.04, "RPBE": 1.37, "ωB97M-V on a cluster": 1.23}, {"member": "NH₃", "r²SCAN+rVV10": 1.22, "HSE06-D3(BJ)": 1.03, "rev-vdW-DF2": 1.13, "RPBE": 1.03}], "agreement": {"margin": 0.03, "all methods but CCSD(T) on a cluster and RPBE and ωB97M-V on a cluster": {"on_each_member's_sign": {"agree": 3, "disagree": 0}, "on_each_pair's_order": {"agree": 0, "disagree": 2, "too_close_to_tell": 1}}, "all methods": {"on_each_member's_sign": {"agree": 3, "disagree": 0}, "on_each_pair's_order": {"agree": 0, "disagree": 2, "too_close_to_tell": 1}}, "HSE06-D3(BJ) against r²SCAN+rVV10": {"on_each_member's_sign": {"agree": 3, "disagree": 0}, "on_each_pair's_order": {"agree": 0, "disagree": 1, "too_close_to_tell": 2}, "mean_difference": -0.05, "mean_absolute_difference_as_percent_of_the_mean_size": 6.4, "mean_absolute_difference_in_changes_between_members_as_percent_of_their_mean_size": 350.0}, "rev-vdW-DF2 against r²SCAN+rVV10": {"on_each_member's_sign": {"agree": 3, "disagree": 0}, "on_each_pair's_order": {"agree": 1, "disagree": 0, "too_close_to_tell": 2}, "mean_difference": -0.123, "mean_absolute_difference_as_percent_of_the_mean_size": 10.4, "mean_absolute_difference_in_changes_between_members_as_percent_of_their_mean_size": 100.0}, "RPBE against r²SCAN+rVV10": {"on_each_member's_sign": {"agree": 3, "disagree": 0}, "on_each_pair's_order": {"agree": 0, "disagree": 1, "too_close_to_tell": 2}, "mean_difference": 0.0733, "mean_absolute_difference_as_percent_of_the_mean_size": 16.8, "mean_absolute_difference_in_changes_between_members_as_percent_of_their_mean_size": 700.0}, "CCSD(T) on a cluster against r²SCAN+rVV10": {"on_each_member's_sign": {"agree": 2, "disagree": 0}, "on_each_pair's_order": {"agree": 0, "disagree": 0, "too_close_to_tell": 1}, "mean_difference": 0.15, "mean_absolute_difference_as_percent_of_the_mean_size": 12.8, "mean_absolute_difference_in_changes_between_members_as_percent_of_their_mean_size": 133.3}, "ωB97M-V on a cluster against r²SCAN+rVV10": {"on_each_member's_sign": {"agree": 2, "disagree": 0}, "on_each_pair's_order": {"agree": 0, "disagree": 0, "too_close_to_tell": 1}, "mean_difference": 0.045, "mean_absolute_difference_as_percent_of_the_mean_size": 3.8, "mean_absolute_difference_in_changes_between_members_as_percent_of_their_mean_size": 33.3}}}, {"quantity": "the saddle's energy from the gas, in eV", "methods_and_checks": [{"for": ["H₂O", "MeOH"], "about": "Plane-wave PAW DFT on slabs in VASP 6.6.1, with no zero-point terms. A learned potential proposed the structures, r²SCAN+rVV10 converged them, and any other method is a single point on those. Where 17 saddles from the same search were set against experiments, mostly for small molecules on silicon and metals, r²SCAN+rVV10's energy from the gas was off by 0.38 eV on average (70% of their mean size), and too low in 16. Against seven measured activation energies of eliminations from silanes, halodisilanes and germanes in the gas, r²SCAN+rVV10 with zero-point terms was off by 0.18 eV on average (8%), and missed our mark on the changes between like reactions (0.28 eV off, or about 100% of their mean size). On those molecules ωB97M-V (7%) and CCSD(T) (5%) met our marks. The highest step of one atom's removal didn't predict the measured activation energies of eight whole etches of Si and SiO₂, and missed our mark. Three of those, all by halogens or their atoms, had a stage for which no path to a stable product was found, and the other five were off by 0.8 eV on average (about 80%). These checks, and any counts of repeated searches, are from calculations in our DFT code, another code. The quickest 26 of 28 steps that were searched afresh in both codes had the same sort of outcome, though in one a search found only a part of the path. Their r²SCAN+rVV10 barriers and other energies differed by a mean 0.018 eV (under 2%), and by at most 0.05 eV but for two reaction energies (0.13 and 0.28 eV), whose searches probably found different products. The other 2 weren't compared. RPBE has no dispersion term, so can put a state that dispersion binds, as it does a large adsorbed molecule, far too high. The methods' agreement is therefore also counted without it. A value “on a cluster” is a hybrid's on the slab, corrected to the named method on a cluster that is cut from it, and so isn't independent of that hybrid's."}, {"for": ["NH₃"], "about": "Plane-wave PAW DFT on slabs in VASP 6.6.1, with no zero-point terms. A learned potential proposed the structures, r²SCAN+rVV10 converged them, and any other method is a single point on those. Where 17 saddles from the same search were set against experiments, mostly for small molecules on silicon and metals, r²SCAN+rVV10's energy from the gas was off by 0.38 eV on average (70% of their mean size), and too low in 16. Against seven measured activation energies of eliminations from silanes, halodisilanes and germanes in the gas, r²SCAN+rVV10 with zero-point terms was off by 0.18 eV on average (8%), and missed our mark on the changes between like reactions (0.28 eV off, or about 100% of their mean size). On those molecules ωB97M-V (7%) and CCSD(T) (5%) met our marks. The highest step of one atom's removal didn't predict the measured activation energies of eight whole etches of Si and SiO₂, and missed our mark. Three of those, all by halogens or their atoms, had a stage for which no path to a stable product was found, and the other five were off by 0.8 eV on average (about 80%). These checks, and any counts of repeated searches, are from calculations in our DFT code, another code. The quickest 26 of 28 steps that were searched afresh in both codes had the same sort of outcome, though in one a search found only a part of the path. Their r²SCAN+rVV10 barriers and other energies differed by a mean 0.018 eV (under 2%), and by at most 0.05 eV but for two reaction energies (0.13 and 0.28 eV), whose searches probably found different products. The other 2 weren't compared. RPBE has no dispersion term, so can put a state that dispersion binds, as it does a large adsorbed molecule, far too high. The methods' agreement is therefore also counted without it."}], "members": [{"member": "H₂O", "note": "Its own record lists a doubt.", "r²SCAN+rVV10": 0.73, "CCSD(T) on a cluster": 1.02, "HSE06-D3(BJ)": 0.86, "rev-vdW-DF2": 0.67, "RPBE": 1.41, "ωB97M-V on a cluster": 0.86}, {"member": "MeOH", "r²SCAN+rVV10": 0.62, "CCSD(T) on a cluster": 0.87, "HSE06-D3(BJ)": 0.76, "rev-vdW-DF2": 0.53, "RPBE": 1.37, "ωB97M-V on a cluster": 0.73}, {"member": "NH₃", "r²SCAN+rVV10": 0.26, "HSE06-D3(BJ)": 0.33, "rev-vdW-DF2": 0.14, "RPBE": 0.84}], "agreement": {"margin": 0.03, "all methods but CCSD(T) on a cluster and RPBE and ωB97M-V on a cluster": {"on_each_member's_sign": {"agree": 3, "disagree": 0}, "on_each_pair's_order": {"agree": 3, "disagree": 0}}, "all methods": {"on_each_member's_sign": {"agree": 3, "disagree": 0}, "on_each_pair's_order": {"agree": 3, "disagree": 0}}, "HSE06-D3(BJ) against r²SCAN+rVV10": {"on_each_member's_sign": {"agree": 3, "disagree": 0}, "on_each_pair's_order": {"agree": 3, "disagree": 0}, "mean_difference": 0.113, "mean_absolute_difference_as_percent_of_the_mean_size": 21.1, "mean_absolute_difference_in_changes_between_members_as_percent_of_their_mean_size": 14.9}, "rev-vdW-DF2 against r²SCAN+rVV10": {"on_each_member's_sign": {"agree": 3, "disagree": 0}, "on_each_pair's_order": {"agree": 3, "disagree": 0}, "mean_difference": -0.09, "mean_absolute_difference_as_percent_of_the_mean_size": 16.8, "mean_absolute_difference_in_changes_between_members_as_percent_of_their_mean_size": 12.8}, "RPBE against r²SCAN+rVV10": {"on_each_member's_sign": {"agree": 3, "disagree": 0}, "on_each_pair's_order": {"agree": 3, "disagree": 0}, "mean_difference": 0.67, "mean_absolute_difference_as_percent_of_the_mean_size": 124.8, "mean_absolute_difference_in_changes_between_members_as_percent_of_their_mean_size": 36.2}, "CCSD(T) on a cluster against r²SCAN+rVV10": {"on_each_member's_sign": {"agree": 2, "disagree": 0}, "on_each_pair's_order": {"agree": 1, "disagree": 0}, "mean_difference": 0.27, "mean_absolute_difference_as_percent_of_the_mean_size": 40.0, "mean_absolute_difference_in_changes_between_members_as_percent_of_their_mean_size": 36.4}, "ωB97M-V on a cluster against r²SCAN+rVV10": {"on_each_member's_sign": {"agree": 2, "disagree": 0}, "on_each_pair's_order": {"agree": 1, "disagree": 0}, "mean_difference": 0.12, "mean_absolute_difference_as_percent_of_the_mean_size": 17.8, "mean_absolute_difference_in_changes_between_members_as_percent_of_their_mean_size": 18.2}}}, {"quantity": "the adsorption energy, in eV", "methods_and_checks": [{"for": ["H₂O", "MeOH"], "about": "Plane-wave PAW DFT on slabs in VASP 6.6.1, with no zero-point terms. A learned potential proposed the structures, r²SCAN+rVV10 converged them, and any other method is a single point on those. Where 17 saddles from the same search were set against experiments, mostly for small molecules on silicon and metals, r²SCAN+rVV10's energy from the gas was off by 0.38 eV on average (70% of their mean size), and too low in 16. Against seven measured activation energies of eliminations from silanes, halodisilanes and germanes in the gas, r²SCAN+rVV10 with zero-point terms was off by 0.18 eV on average (8%), and missed our mark on the changes between like reactions (0.28 eV off, or about 100% of their mean size). On those molecules ωB97M-V (7%) and CCSD(T) (5%) met our marks. The highest step of one atom's removal didn't predict the measured activation energies of eight whole etches of Si and SiO₂, and missed our mark. Three of those, all by halogens or their atoms, had a stage for which no path to a stable product was found, and the other five were off by 0.8 eV on average (about 80%). These checks, and any counts of repeated searches, are from calculations in our DFT code, another code. The quickest 26 of 28 steps that were searched afresh in both codes had the same sort of outcome, though in one a search found only a part of the path. Their r²SCAN+rVV10 barriers and other energies differed by a mean 0.018 eV (under 2%), and by at most 0.05 eV but for two reaction energies (0.13 and 0.28 eV), whose searches probably found different products. The other 2 weren't compared. RPBE has no dispersion term, so can put a state that dispersion binds, as it does a large adsorbed molecule, far too high. The methods' agreement is therefore also counted without it. A value “on a cluster” is a hybrid's on the slab, corrected to the named method on a cluster that is cut from it, and so isn't independent of that hybrid's."}, {"for": ["NH₃"], "about": "Plane-wave PAW DFT on slabs in VASP 6.6.1, with no zero-point terms. A learned potential proposed the structures, r²SCAN+rVV10 converged them, and any other method is a single point on those. Where 17 saddles from the same search were set against experiments, mostly for small molecules on silicon and metals, r²SCAN+rVV10's energy from the gas was off by 0.38 eV on average (70% of their mean size), and too low in 16. Against seven measured activation energies of eliminations from silanes, halodisilanes and germanes in the gas, r²SCAN+rVV10 with zero-point terms was off by 0.18 eV on average (8%), and missed our mark on the changes between like reactions (0.28 eV off, or about 100% of their mean size). On those molecules ωB97M-V (7%) and CCSD(T) (5%) met our marks. The highest step of one atom's removal didn't predict the measured activation energies of eight whole etches of Si and SiO₂, and missed our mark. Three of those, all by halogens or their atoms, had a stage for which no path to a stable product was found, and the other five were off by 0.8 eV on average (about 80%). These checks, and any counts of repeated searches, are from calculations in our DFT code, another code. The quickest 26 of 28 steps that were searched afresh in both codes had the same sort of outcome, though in one a search found only a part of the path. Their r²SCAN+rVV10 barriers and other energies differed by a mean 0.018 eV (under 2%), and by at most 0.05 eV but for two reaction energies (0.13 and 0.28 eV), whose searches probably found different products. The other 2 weren't compared. RPBE has no dispersion term, so can put a state that dispersion binds, as it does a large adsorbed molecule, far too high. The methods' agreement is therefore also counted without it."}], "members": [{"member": "H₂O", "note": "Its own record lists a doubt.", "r²SCAN+rVV10": -0.43, "CCSD(T) on a cluster": -0.31, "HSE06-D3(BJ)": -0.31, "rev-vdW-DF2": -0.36, "RPBE": 0.02, "ωB97M-V on a cluster": -0.35}, {"member": "MeOH", "r²SCAN+rVV10": -0.57, "CCSD(T) on a cluster": -0.46, "HSE06-D3(BJ)": -0.45, "rev-vdW-DF2": -0.51, "RPBE": 0.07, "ωB97M-V on a cluster": -0.5}, {"member": "NH₃", "r²SCAN+rVV10": -0.74, "HSE06-D3(BJ)": -0.67, "rev-vdW-DF2": -0.7, "RPBE": -0.19}], "agreement": {"margin": 0.03, "all methods but CCSD(T) on a cluster and RPBE and ωB97M-V on a cluster": {"on_each_member's_sign": {"agree": 3, "disagree": 0}, "on_each_pair's_order": {"agree": 3, "disagree": 0}}, "all methods": {"on_each_member's_sign": {"agree": 1, "disagree": 1, "too_close_to_tell": 1}, "on_each_pair's_order": {"agree": 2, "disagree": 1}}, "HSE06-D3(BJ) against r²SCAN+rVV10": {"on_each_member's_sign": {"agree": 3, "disagree": 0}, "on_each_pair's_order": {"agree": 3, "disagree": 0}, "mean_difference": 0.103, "mean_absolute_difference_as_percent_of_the_mean_size": 17.8, "mean_absolute_difference_in_changes_between_members_as_percent_of_their_mean_size": 16.1}, "rev-vdW-DF2 against r²SCAN+rVV10": {"on_each_member's_sign": {"agree": 3, "disagree": 0}, "on_each_pair's_order": {"agree": 3, "disagree": 0}, "mean_difference": 0.0567, "mean_absolute_difference_as_percent_of_the_mean_size": 9.8, "mean_absolute_difference_in_changes_between_members_as_percent_of_their_mean_size": 9.7}, "RPBE against r²SCAN+rVV10": {"on_each_member's_sign": {"agree": 1, "disagree": 1, "too_close_to_tell": 1}, "on_each_pair's_order": {"agree": 2, "disagree": 1}, "mean_difference": 0.547, "mean_absolute_difference_as_percent_of_the_mean_size": 94.3, "mean_absolute_difference_in_changes_between_members_as_percent_of_their_mean_size": 61.3}, "CCSD(T) on a cluster against r²SCAN+rVV10": {"on_each_member's_sign": {"agree": 2, "disagree": 0}, "on_each_pair's_order": {"agree": 1, "disagree": 0}, "mean_difference": 0.115, "mean_absolute_difference_as_percent_of_the_mean_size": 23.0, "mean_absolute_difference_in_changes_between_members_as_percent_of_their_mean_size": 7.1}, "ωB97M-V on a cluster against r²SCAN+rVV10": {"on_each_member's_sign": {"agree": 2, "disagree": 0}, "on_each_pair's_order": {"agree": 1, "disagree": 0}, "mean_difference": 0.075, "mean_absolute_difference_as_percent_of_the_mean_size": 15.0, "mean_absolute_difference_in_changes_between_members_as_percent_of_their_mean_size": 7.1}}}, {"quantity": "the reaction energy, in eV", "methods_and_checks": [{"for": ["H₂O", "MeOH"], "about": "Plane-wave PAW DFT on slabs in VASP 6.6.1, with no zero-point terms. A learned potential proposed the structures, r²SCAN+rVV10 converged them, and any other method is a single point on those. Where 17 saddles from the same search were set against experiments, mostly for small molecules on silicon and metals, r²SCAN+rVV10's energy from the gas was off by 0.38 eV on average (70% of their mean size), and too low in 16. Against seven measured activation energies of eliminations from silanes, halodisilanes and germanes in the gas, r²SCAN+rVV10 with zero-point terms was off by 0.18 eV on average (8%), and missed our mark on the changes between like reactions (0.28 eV off, or about 100% of their mean size). On those molecules ωB97M-V (7%) and CCSD(T) (5%) met our marks. The highest step of one atom's removal didn't predict the measured activation energies of eight whole etches of Si and SiO₂, and missed our mark. Three of those, all by halogens or their atoms, had a stage for which no path to a stable product was found, and the other five were off by 0.8 eV on average (about 80%). These checks, and any counts of repeated searches, are from calculations in our DFT code, another code. The quickest 26 of 28 steps that were searched afresh in both codes had the same sort of outcome, though in one a search found only a part of the path. Their r²SCAN+rVV10 barriers and other energies differed by a mean 0.018 eV (under 2%), and by at most 0.05 eV but for two reaction energies (0.13 and 0.28 eV), whose searches probably found different products. The other 2 weren't compared. RPBE has no dispersion term, so can put a state that dispersion binds, as it does a large adsorbed molecule, far too high. The methods' agreement is therefore also counted without it. A value “on a cluster” is a hybrid's on the slab, corrected to the named method on a cluster that is cut from it, and so isn't independent of that hybrid's."}, {"for": ["NH₃"], "about": "Plane-wave PAW DFT on slabs in VASP 6.6.1, with no zero-point terms. A learned potential proposed the structures, r²SCAN+rVV10 converged them, and any other method is a single point on those. Where 17 saddles from the same search were set against experiments, mostly for small molecules on silicon and metals, r²SCAN+rVV10's energy from the gas was off by 0.38 eV on average (70% of their mean size), and too low in 16. Against seven measured activation energies of eliminations from silanes, halodisilanes and germanes in the gas, r²SCAN+rVV10 with zero-point terms was off by 0.18 eV on average (8%), and missed our mark on the changes between like reactions (0.28 eV off, or about 100% of their mean size). On those molecules ωB97M-V (7%) and CCSD(T) (5%) met our marks. The highest step of one atom's removal didn't predict the measured activation energies of eight whole etches of Si and SiO₂, and missed our mark. Three of those, all by halogens or their atoms, had a stage for which no path to a stable product was found, and the other five were off by 0.8 eV on average (about 80%). These checks, and any counts of repeated searches, are from calculations in our DFT code, another code. The quickest 26 of 28 steps that were searched afresh in both codes had the same sort of outcome, though in one a search found only a part of the path. Their r²SCAN+rVV10 barriers and other energies differed by a mean 0.018 eV (under 2%), and by at most 0.05 eV but for two reaction energies (0.13 and 0.28 eV), whose searches probably found different products. The other 2 weren't compared. RPBE has no dispersion term, so can put a state that dispersion binds, as it does a large adsorbed molecule, far too high. The methods' agreement is therefore also counted without it."}], "members": [{"member": "H₂O", "note": "Its own record lists a doubt.", "r²SCAN+rVV10": 0.2, "CCSD(T) on a cluster": 0.19, "HSE06-D3(BJ)": 0.16, "rev-vdW-DF2": 0.18, "RPBE": 0.3, "ωB97M-V on a cluster": 0.2}, {"member": "MeOH", "r²SCAN+rVV10": 0.12, "CCSD(T) on a cluster": 0.05, "HSE06-D3(BJ)": 0.06, "rev-vdW-DF2": 0.06, "RPBE": 0.37, "ωB97M-V on a cluster": 0.09}, {"member": "NH₃", "r²SCAN+rVV10": 0.48, "HSE06-D3(BJ)": 0.37, "rev-vdW-DF2": 0.43, "RPBE": 0.62}], "agreement": {"margin": 0.03, "all methods but CCSD(T) on a cluster and RPBE and ωB97M-V on a cluster": {"on_each_member's_sign": {"agree": 3, "disagree": 0}, "on_each_pair's_order": {"agree": 3, "disagree": 0}}, "all methods": {"on_each_member's_sign": {"agree": 3, "disagree": 0}, "on_each_pair's_order": {"agree": 2, "disagree": 1}}, "HSE06-D3(BJ) against r²SCAN+rVV10": {"on_each_member's_sign": {"agree": 3, "disagree": 0}, "on_each_pair's_order": {"agree": 3, "disagree": 0}, "mean_difference": -0.07, "mean_absolute_difference_as_percent_of_the_mean_size": 26.2, "mean_absolute_difference_in_changes_between_members_as_percent_of_their_mean_size": 19.4}, "rev-vdW-DF2 against r²SCAN+rVV10": {"on_each_member's_sign": {"agree": 3, "disagree": 0}, "on_each_pair's_order": {"agree": 3, "disagree": 0}, "mean_difference": -0.0433, "mean_absolute_difference_as_percent_of_the_mean_size": 16.3, "mean_absolute_difference_in_changes_between_members_as_percent_of_their_mean_size": 11.1}, "RPBE against r²SCAN+rVV10": {"on_each_member's_sign": {"agree": 3, "disagree": 0}, "on_each_pair's_order": {"agree": 2, "disagree": 1}, "mean_difference": 0.163, "mean_absolute_difference_as_percent_of_the_mean_size": 61.2, "mean_absolute_difference_in_changes_between_members_as_percent_of_their_mean_size": 41.7}, "CCSD(T) on a cluster against r²SCAN+rVV10": {"on_each_member's_sign": {"agree": 2, "disagree": 0}, "on_each_pair's_order": {"agree": 1, "disagree": 0}, "mean_difference": -0.04, "mean_absolute_difference_as_percent_of_the_mean_size": 25.0, "mean_absolute_difference_in_changes_between_members_as_percent_of_their_mean_size": 75.0}, "ωB97M-V on a cluster against r²SCAN+rVV10": {"on_each_member's_sign": {"agree": 2, "disagree": 0}, "on_each_pair's_order": {"agree": 1, "disagree": 0}, "mean_difference": -0.015, "mean_absolute_difference_as_percent_of_the_mean_size": 9.4, "mean_absolute_difference_in_changes_between_members_as_percent_of_their_mean_size": 37.5}}}]}